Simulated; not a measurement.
{"formula": "MgAu2(SO4)4", "space_group": "Fdd2", "property": "band gap", "method": {"name": "HSE06, without phonons or spin–orbit coupling, but for the values that name the coupling", "program": "dft", "known_error": "In our one test on a compound with trivalent Cu, Ag or Au, the mixed-valent AgO, HSE06's gap was a few tenths of an eV narrower than the measured one, though it often overstates other metals' gaps between d levels."}, "notes": ["If this gap lies between the filled and the empty d levels of Au, excitations within that shell can absorb light far below it.", "HSE06's band edges were sought on its k-mesh, at points where the ground state's bands lie at or near their edges, and where its own levels pointed to a narrower gap. So a place that symmetry doesn't fix is usually taken from those bands, and is only rough.", "The change that spin–orbit coupling makes to the gap is from HSE06 made self-consistent with it.", "Coordinates of k are in the reciprocal axes of the conventional cell."], "structure": {"cell": {"a": 14.515, "b": 16.761, "c": 10.364}, "sites": [["Mg", "8a", 0, 0, 0.0002], ["Au", "16b", 0.0946, 0.1222, 0.5499], ["S", "16b", 0.0565, 0.1272, 0.2594], ["S", "16b", 0.1122, 0.3798, 0.0949], ["O", "16b", 0.0283, 0.3257, 0.0711], ["O", "16b", 0.0298, 0.3228, 0.7782], ["O", "16b", 0.0492, 0.074, 0.1505], ["O", "16b", 0.0626, 0.0756, 0.8713], ["O", "16b", 0.0665, 0.0732, 0.3767], ["O", "16b", 0.0939, 0.4414, 0.1867], ["O", "16b", 0.1215, 0.1741, 0.7176], ["O", "16b", 0.1191, 0.434, 0.5034]], "relaxed_in": "r²SCAN", "starting_structure": "a calculated one from the Materials Project"}, "values": {"band_gap_eV": 3.59, "gap_type": "indirect, but nearly direct", "valence_top_at": "Γ", "conduction_bottom_at": "near k = (0, 0, 0.57)", "least_direct_gap_eV": 3.6, "least_direct_gap_at": "Γ", "band_gap_with_spin_orbit_eV": 3.66, "least_direct_gap_with_spin_orbit_eV": 3.67}, "ground_state": {"method": "r²SCAN", "program": "dft", "energy_above_hull_meV_per_atom": 0, "band_gap_eV": 2.29, "band_gap_with_spin_orbit_eV": 2.34, "magnetic_order": "none"}, "notes_on_the_results": {"notes": ["In hindsight, the test on AgO probably shows no error of HSE06's."]}, "run_times": {"this_property": ["HSE06 single point with band energies (46 atoms, 3×3×3 k-mesh, bands at 5 k-points): 2.0 min on 32 vCPUs (AMD EPYC).", "HSE06 single point with band energies (46 atoms, 9 k-points, bands at 1 k-point): 68 s on 16 vCPUs (AMD EPYC).", "HSE06+SOC single point with band energies (46 atoms, 9 k-points, bands at 1 k-point): 18 min on 8 vCPUs (AMD EPYC).", "Together these used 3.7 vCPU-hours."]}}